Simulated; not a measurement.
{"formula": "W2Se3S", "space_group": "P-6m2", "property": "Bader charges", "method": {"name": "r²SCAN+rVV10, with Bader's analysis of the density", "program": "our DFT code", "known_error": "In our tests on over 100 crystals, our DFT code's and VASP's mean charges of an element differed by 0.01 e in the median, and by about 0.3 e at most, in perchlorates, where our DFT code's match a calculation with all the electrons."}, "notes": ["Sites are numbered by element in the order of the structure's list, and are given only where an element's atoms differ by 0.05 e or more.", "A Bader charge is not an oxidation state: in a salt it's usually smaller, and in an alloy it also counts how the atoms share the space.", "Our own script averages the atoms' charges, and gives any maximum of the density on a bond between two like atoms of a non-metal or metalloid to those atoms.", "The values leave out spin–orbit coupling."], "caution": "The crystal's structure or ground state is in some doubt; see the notes after the results.", "structure": {"cell": {"a": 3.265, "c": 25.983}, "sites": [["W", "1a", 0, 0, 0], ["W", "1b", 0, 0, 0.5], ["W", "2h", "1/3", "2/3", 0.2543], ["Se", "2g", 0, 0, 0.1897], ["Se", "2g", 0, 0, 0.3188], ["Se", "2h", "1/3", "2/3", 0.0646], ["S", "2h", "1/3", "2/3", 0.441]], "relaxed_in": "r²SCAN+rVV10", "starting_structure": "a calculated one from the Alexandria database"}, "values": {"mean_charges_e": {"W": 1.24, "Se": -0.58, "S": -0.75}, "charges_of_unlike_sites_e": {"W1": 1.16, "W2": 1.49, "W3": 1.16}, "mean_basin_volumes_Å3": {"W": 13.8, "Se": 23.5, "S": 21.8}}, "ground_state": {"method": "r²SCAN+rVV10", "program": "our DFT code", "energy_above_hull_meV_per_atom": 10, "magnetic_order": "none"}, "notes_on_the_results": {"notes": ["The remaining notes are on the crystal's structure and ground state.", "At its size, the gap in r²SCAN+rVV10 is typically 20 to 40% too narrow, by our tests, and can be under half the real one."]}, "run_times": {"this_property": ["Our DFT code, r²SCAN+rVV10 single point with Bader charges (12 atoms, 288 k-points): 75 s on 4 vCPUs (Intel Xeon)."]}}